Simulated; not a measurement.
{"formula": "CuAsO2", "space_group": "C2", "property": "large polarons", "method": {"name": "r²SCAN, by Fröhlich's model and Feynman's solution of it, from the band masses, the Born charges and the vibrations at Γ", "program": "dft", "known_error": "In our tests on six simple semiconductors and halides, the electrons' coupling lay within 20% of the value that follows from measurements in five (listed by Devreese, arXiv:cond-mat/0004497) and was half of it in CuCl (whose measured phonon we took from memory), and holes, edges of d or f bands and compounds of Pb, Bi or Po weren't tested."}, "notes": ["Spin–orbit coupling is left out. Where an edge is made of the levels of As, other than s levels, it can change that carrier's mass severalfold, and the other values change with the mass.", "Masses are in electron masses, at the polar phonons' energy from each band edge, and α is the Fröhlich coupling. The model leaves out short-range forces, which can trap a carrier whatever its α.", "Here k is in the reciprocal vectors of the cell that is given.", "The remaining notes are on the crystal's structure and ground state.", "r²SCAN binds monovalent Cu in oxides too weakly against divalent Cu and the metal, by about 0.1 eV for each Cu atom in our test against measurement. So it makes Cu₂O unstable against CuO and Cu, though the real one is stable.", "r²SCAN puts Cu's and Ag's filled d levels too high, so such a compound's gap is typically 0.8 to 1.5 eV too narrow, and can close."], "values": {"electron_frohlich_coupling": 2.03, "electron_polaron_binding_meV": 128, "electron_polaron_mass_m_e": 2.9, "hole_frohlich_coupling": 1.74, "hole_polaron_binding_meV": 111, "hole_polaron_mass_m_e": 2.0, "mean_longitudinal_polar_phonon_meV": 62}, "structure": {"cell": {"a": 8.594, "b": 4.775, "c": 6.131, "beta": 111.03}, "sites": [["Cu", "4c", 0.1318, 0, 0.3233], ["As", "4c", 0.1462, 0.9941, 0.8204], ["O", "4c", 0.2426, 0.3825, 0.3442], ["O", "4c", 0.2411, 0.3423, 0.8921]], "relaxed_in": "r²SCAN", "starting_structure": "a calculated one from the Alexandria database"}, "ground_state": {"method": "r²SCAN", "program": "dft", "energy_above_hull_meV_per_atom": 73, "magnetic_order": "none"}, "notes_on_the_results": {"notes": ["ε∞ is 4.70 and ε₀ is 8.12, and 1/ε∞ − 1/ε₀, as a mean over directions, is 0.0894. The longitudinal polar modes that screen most lie between 30 and 98 meV. One mean stands for them only roughly.", "Electrons, at a point near k = (0.5, 0, 0.22): the conductivity mass is 1.8, and α uses ⟨√m⟩² = 2.1. Summed over the polar modes, α is 2.03, and with a mean phonon of 61 meV the length √(ħ/2mω) is 5.5 Å. That is only a few atomic spacings, so the model's values are rough, and the carrier may well trap itself and hop. The polaron is bound by 128 meV, and its mass is 2.9. With the band's anisotropy, the coupling is taken to add to the polaron's mass as α = 2.27 would in a round band. By direction and band, the masses run from about 1.0 to 5.1 or more, so one mass stands for them only roughly.", "Holes, at the zone-boundary point k = (1, 0, 0): the conductivity mass is 1.2, and α uses ⟨√m⟩² = 1.6. Summed over the polar modes, α is 1.74, and with a mean phonon of 62 meV the length √(ħ/2mω) is 6.2 Å. The polaron is bound by 111 meV, and its mass is 2.0. With the band's anisotropy, the coupling is taken to add to the polaron's mass as α = 2.48 would in a round band. By direction and band, the masses run from about 0.47 to 7.7 or more, so one mass stands for them only roughly."]}, "run_times": {"this_property": ["r²SCAN DFPT Γ-point phonons, permittivity and Born charges with their ground state (8 atoms, 144 k-points, further k-points of its own for the field's response): 47 s on 16 vCPUs (Intel Xeon).", "r²SCAN single point with band energies, 3 runs (8 atoms, 72 k-points): from 7 s (bands at 1 k-point) to 17 s (bands at 197 k-points) on 4 vCPUs, summing to 34 s.", "Together these used 15 vCPU-minutes."]}}